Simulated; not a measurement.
{"what": "The passage of one Sc atom through monolayer 1H-WS₂ with a vacancy of one W and all its six S neighbours.", "series": ["Metals through monolayer 1H-WS₂ with a vacancy of one W and all its six S neighbours (the metal changes)", "Sc through openings in monolayer 1H-WS₂ (the opening changes)"], "method": "Plane-wave PAW DFT in our DFT code, with a smooth cutoff about 330 eV, Gaussian smearing of 0.01 eV, a dipole correction and a search for lower electronic states at each minimum and top. Structures, and every value that names no other method, are from r²SCAN+rVV10 on Γ alone, at its own lattice constant. The values of HSE06+rVV10, rev-vdW-DF2, RPBE are single points at those structures, and not their own minima or saddles. HSE06's rVV10 has our DFT code's own fitted damping. RPBE has no dispersion. VASP 6.6.1 repeated r²SCAN+rVV10's single points with its own PAW datasets, at 600 eV. Each value under energies includes the change that r²SCAN+rVV10 gave on a Γ-centred 3×3 k-mesh. The periodic cell is neutral, with one guest, and the sheet free-standing, with no substrate, metal film or field. Energies are static, with no zero-point or thermal terms, and with collinear spin and no spin–orbit coupling.", "search": "The learned potential PET-MAD-S 1.6 proposed the structures: it dropped the atom on up to ten spots of each face (or of one, where they're alike) and put it at 16 random places in the sheet, all within 3.8 Å of the defect's middle, and relaxed 1 way through, of which 1 had its minima relaxed in DFT. The minima and tops given here were then relaxed in r²SCAN+rVV10, with every atom free and the cell fixed, the tops by a climbing elastic band. The atom was also dropped into the widest channel in r²SCAN+rVV10 itself. The path is the lowest over all those hops, which may be joined through copies by symmetry. Hops that looked far lower than the highest weren't climbed. No path was tried on which the atom stays behind in place of one of the sheet's, so a lower route may exist.", "lab_check": "The barriers are unchecked, as we found no measured one for a metal's passage through a known opening. Against related measurements, mostly on supported sheets or bulk crystals, r²SCAN+rVV10 missed two of our marks. Taking a top under the free atom's energy plus 0.3 eV as passable, it gave 4 of 5 reported outcomes (3 of them inferred with DFT's help), but not the only one that was blocked, Au at bilayer silica. For K on graphene it gave a binding 46% (0.46 eV) stronger, and a height just over 7% lower, than those on graphite, against marks of 25% and 7%. It met our marks on 6 bond lengths in graphene's holes (1.2% off on average; 4 are EXAFS fits of N-doped carbon powders) and on adatoms' sites and magnetism (5 of 6 right, but not Co's site).", "known_errors": "The search can miss a lower path or minimum. A second one, with other random starts and twice the effort, moved 5 of 58 random cases' barriers by over 0.1 eV: one down by 0.4 eV (53%), and four up by 8 to 14%. Another learned potential led DFT to a barrier over 0.1 eV lower in 2 of 27 (by 4 to 5%), and to such a deeper minimum in 1 of 28 (by 7% of its binding). Cells about twice as large moved 10 barriers by 0.05 eV on average (1.5% of their mean, but 45% of the smallest), and their binding energies by up to 7%, though the cases that depend most on the k-mesh weren't among them. In 4 cases VASP, on the same structures, differed by up to 0.02 eV in the barrier (at most 8%) and up to 0.13 eV in the binding energy (29% of that one).", "definitions": "A minimum counts if the guest has pulled none of the sheet's atoms from its place and lies within 4.6 Å of the defect's axis, or else only where no other was found. A landing is the lowest such one that an atom dropped from that side relaxed into, which can lie within the sheet, or at which the proposed paths stopped at over 2.1 Å from the middle on that side, if the way from there has the same top. A barrier is the path's top over that landing, so it leaves out the energy to get away again afterwards. The binding energy is the free atom's and the empty sheet's, less that of the deepest minimum that counts, which needn't lie on the path. A height is over the sheet's middle plane, as that lies about the atom. The solid metal is hcp Sc.", "empty_sheet": {"cell": "W26S48", "unstrained_lattice_constant_A": 3.17, "faces_are_alike": true, "widest_straight_channel_radius_to_the_nuclei_A": 3.11, "cell_moment_muB": {"r²SCAN+rVV10": 4.0, "HSE06+rVV10": 4.0, "rev-vdW-DF2": 2.0, "RPBE": 4.0}, "highest_filled_and_lowest_empty_level_from_the_upper_vacuum_eV": {"r²SCAN+rVV10": [-5.6, -5.21], "HSE06+rVV10": [-5.9, -5.0]}, "about": "This is the lowest form that was found from starts near the plain cut. One whose atoms have hopped to other sites could be lower.", "largest_move_as_the_opening_relaxed_A": 0.34}, "free_atom_moment_muB": {"r²SCAN+rVV10": 1.0, "HSE06+rVV10": 1.0, "rev-vdW-DF2": 1.0, "RPBE": 1.0, "r²SCAN+rVV10 in VASP": 1.0}, "outcome": "In r²SCAN+rVV10 the cell's moment is 1 μB at the upper landing and 3 at the top, so the barrier assumes that the spin changes freely on the way. In r²SCAN+rVV10 the opening holds the atom 5.8 eV more tightly than the perfect sheet does, so getting away costs more than passing.", "energies": {"barrier_from_above_eV": {"r²SCAN+rVV10": 0.22, "HSE06+rVV10": 0.03, "rev-vdW-DF2": 0.28, "RPBE": 0.32, "r²SCAN+rVV10 in VASP": 0.22}, "binding_energy_eV": {"r²SCAN+rVV10": 7.66, "HSE06+rVV10": 7.52, "rev-vdW-DF2": 7.45, "RPBE": 6.97}, "top_over_the_free_atom_eV": {"r²SCAN+rVV10": -7.44, "HSE06+rVV10": -7.49, "rev-vdW-DF2": -7.17, "RPBE": -6.65}, "deepest_minimum_over_the_solid_metal_eV": {"r²SCAN+rVV10": -3.47}, "top_over_the_solid_metal_eV": {"r²SCAN+rVV10": -3.25}, "deepest_minimum_over_an_adatom_on_the_perfect_sheet_eV": {"r²SCAN+rVV10": -5.79, "HSE06+rVV10": -6.09, "rev-vdW-DF2": -5.64, "RPBE": -5.79}, "top_over_an_adatom_on_the_perfect_sheet_eV": {"r²SCAN+rVV10": -5.57, "HSE06+rVV10": -6.06, "rev-vdW-DF2": -5.36, "RPBE": -5.47}}, "agreement": {"barrier_from_above": "The 4 functionals span 0.29 eV (132% of r²SCAN+rVV10's value), and agree on the sign.", "binding_energy": "The 4 functionals span 0.69 eV (9% of r²SCAN+rVV10's value), and agree on the sign.", "top_over_the_free_atom": "The 4 functionals span 0.84 eV (11% of r²SCAN+rVV10's value), and agree on the sign."}, "landing_from_above": {"height_A": 0.78, "nearest_neighbours_A": {"W": [3.12, 3.12, 3.12, 3.12, 3.12, 3.12]}, "guest_hirshfeld_moment_muB": 0.02, "guest_bader_charge_e": 1.56, "largest_move_of_a_sheet_atom_A": 0.15, "cell_moment_muB": {"r²SCAN+rVV10": 1.0, "HSE06+rVV10": 1.0, "rev-vdW-DF2": 1.0, "RPBE": 1.0, "r²SCAN+rVV10 in VASP": 1.0}, "highest_filled_and_lowest_empty_level_from_the_upper_vacuum_eV": {"r²SCAN+rVV10": [-5.68, -5.28], "HSE06+rVV10": [-5.96, -5.11]}}, "top_of_the_path": {"height_A": 0.0, "nearest_neighbours_A": {"W": [3.05, 3.05, 3.05, 3.05, 3.05, 3.05]}, "guest_hirshfeld_moment_muB": 0.38, "guest_bader_charge_e": 1.58, "largest_move_of_a_sheet_atom_A": 0.15, "cell_moment_muB": {"r²SCAN+rVV10": 3.0, "HSE06+rVV10": 3.0, "rev-vdW-DF2": 3.0, "RPBE": 3.0, "r²SCAN+rVV10 in VASP": 3.0}, "highest_filled_and_lowest_empty_level_from_the_upper_vacuum_eV": {"r²SCAN+rVV10": [-5.73, -5.39], "HSE06+rVV10": [-6.01, -5.23]}, "energy_of_bending_the_sheet_alone_eV": 0.53}, "path": {"about": "From above to below, in r²SCAN+rVV10, without the finer mesh. Energies count from the landing from above, and the images' include the smearing's entropy.", "steps": [{"minimum_eV": 0.0, "height_A": 0.78, "nearest_neighbours_A": {"W": [3.12, 3.12, 3.12, 3.12, 3.12, 3.12]}}, {"hop": "climbed", "top_eV": 0.27, "images_height_A": [0.78, 0.4, 0.0, -0.41, -0.78], "images_eV": [0.0, 0.14, 0.27, 0.14, 0.0], "images_cell_moment_muB": [1.0, 1.0, 1.0, 1.0, 1.0]}, {"minimum_eV": 0.0, "height_A": -0.78, "nearest_neighbours_A": {"W": [3.12, 3.12, 3.12, 3.12, 3.12, 3.12]}}], "crosses_this_far_from_the_axis_A": 0.0}, "structures": {"about": "Cartesian positions in Å, from r²SCAN+rVV10, of the guest and of 24 of the sheet's atoms about its way.", "cell": [[14.265, 8.236, 0.0], [-14.265, 8.236, 0.0], [0.0, 0.0, 17.0]], "empty": ["W 3.11 -0.20 0.00", "S 4.69 -0.93 1.57", "S 4.69 -0.93 -1.57", "S -2.88 1.66 1.50", "S -2.88 1.66 -1.50", "W -1.35 2.82 0.00", "S -1.54 4.54 1.58", "S -1.54 4.54 -1.58", "W 1.37 2.82 0.00", "S 2.90 1.68 1.51", "S 2.90 1.68 -1.51", "S 1.55 4.55 1.58", "S 1.55 4.55 -1.58", "W -1.76 -2.60 0.00", "S -0.01 -3.35 1.51", "S -0.01 -3.35 -1.51", "W 1.73 -2.59 0.00", "S 3.15 -3.60 1.57", "S 3.15 -3.60 -1.57", "S -3.16 -3.61 1.58", "S -3.16 -3.61 -1.58", "S -4.70 -0.94 1.58", "S -4.70 -0.94 -1.58", "W -3.11 -0.24 0.00"], "landing_from_above": ["Sc 0.01 0.00 0.76", "W 3.02 -0.14 -0.03", "S 4.64 -0.90 1.54", "S 4.67 -0.91 -1.57", "S -2.88 1.66 1.56", "S -2.97 1.71 -1.55", "W -1.39 2.68 -0.03", "S -1.54 4.47 1.54", "S -1.55 4.49 -1.57", "W 1.39 2.68 -0.03", "S 2.86 1.65 1.56", "S 2.96 1.71 -1.55", "S 1.54 4.47 1.54", "S 1.55 4.50 -1.57", "W -1.62 -2.54 -0.03", "S 0.00 -3.33 1.56", "S 0.00 -3.43 -1.55", "W 1.63 -2.54 -0.03", "S 3.10 -3.57 1.54", "S 3.12 -3.59 -1.57", "S -3.10 -3.57 1.55", "S -3.11 -3.59 -1.57", "S -4.64 -0.90 1.54", "S -4.66 -0.90 -1.57", "W -3.01 -0.13 -0.03"], "top_of_the_path": ["Sc 0.00 0.00 0.00", "W 3.05 -0.10 0.00", "S 4.66 -0.89 1.56", "S 4.66 -0.89 -1.56", "S -2.99 1.73 1.55", "S -2.99 1.73 -1.55", "W -1.44 2.69 0.00", "S -1.56 4.48 1.56", "S -1.56 4.48 -1.56", "W 1.44 2.69 0.00", "S 2.99 1.73 1.55", "S 2.99 1.73 -1.55", "S 1.56 4.48 1.56", "S 1.56 4.48 -1.56", "W -1.61 -2.59 0.00", "S 0.00 -3.45 1.55", "S 0.00 -3.45 -1.55", "W 1.61 -2.59 0.00", "S 3.10 -3.59 1.56", "S 3.10 -3.59 -1.56", "S -3.10 -3.59 1.56", "S -3.10 -3.59 -1.56", "S -4.66 -0.89 1.56", "S -4.66 -0.89 -1.56", "W -3.05 -0.10 0.00"]}, "run_times": ["relaxation with r²SCAN+rVV10 in our DFT code (3 atoms): 5 s on 8 vCPUs (AMD EPYC).", "starting structures, relaxed by the learned potential PET-MAD-S 1.6 (74 atoms): 61 s on 4 vCPUs (AMD EPYC).", "r²SCAN+rVV10 relaxations in our DFT code, with searches for lower electronic states, 22 runs (74 to 75 atoms): 188 to 1,552 s each on 16 vCPUs (AMD EPYC, Intel Xeon).", "a search for resting places and paths, by the learned potential PET-MAD-S 1.6 (75 atoms): 180 s on 8 vCPUs (AMD EPYC).", "r²SCAN+rVV10 climbing elastic band in our DFT code, with a search for lower electronic states at its top (75 atoms): 454 s on 16 vCPUs (AMD EPYC).", "single points in our DFT code, with searches for lower electronic states, by r²SCAN+rVV10, rev-vdW-DF2, RPBE, 4 runs (1 to 75 atoms): 48 to 877 s each on 16 vCPUs (AMD EPYC, Intel Xeon 6975P-C).", "HSE06+rVV10 single point in our DFT code, started from r²SCAN+rVV10's, with searches for lower electronic states, 2 runs (75 atoms): 50 to 51 s each on one H100.", "single points in our DFT code, with searches for lower electronic states, by r²SCAN+rVV10 (74 atoms): 222 s on 16 vCPUs (AMD EPYC).", "HSE06+rVV10 single point in our DFT code, started from r²SCAN+rVV10's, with searches for lower electronic states, 2 runs (1 to 74 atoms): 12 to 67 s each on one H200.", "r²SCAN+rVV10 relaxation of the solid metal in our DFT code (2 atoms): 35 s on 8 vCPUs (AMD EPYC)."]}